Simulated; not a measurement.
{"formula": "Sr2HfO4", "space_group": "I4/mmm", "property": "point defect", "of": {"defect": "interstitial O"}, "method": {"name": "r²SCAN supercell at one k-point, searched from several starting structures in PBEsol, relaxed in VASP, given its energies by single points in our DFT code, corrected for its size, and set against HSE06's band edges", "program": "VASP 6.6.1 for the supercells' structures, with our DFT code for their energies, our DFT code for the band edges and the permittivity, and pydefect 0.10.1 for the correction", "known_error": "This sort of defect wasn't checked systematically, but donors' levels deeper than 0.1 eV were 0.4 eV from measured ones on average, and anion vacancies' 0.6 eV; formation energies were 0.5 eV off for Schottky and Frenkel pairs, nearly all in halides, and a like calculation of neutral oxygen vacancies was 0.8 eV off. All those tests but the oxygen vacancies' had VASP's energies for the supercells, and not our DFT code's. The cells weren't relaxed again in our DFT code, which would usually change the energies only slightly. A capture's relaxation and emission peak are more sensitive to that."}, "notes": ["Charges from 0 to −2 were calculated, in a supercell of 63 atoms whose images lie 10.8 Å apart. There, at one mean-value k-point, away from Γ, VASP relaxed nine defect structures with PBEsol, and then, with r²SCAN, the best at each charge that the defect held. A relaxation stops, often at its first step in the second functional, once it is predicted to gain under 4 meV more in the first or 8 meV in the second, and that gain is counted. One that runs out of steps may have up to 50 meV left. The size correction (after Kumagai and Oba) uses a static permittivity of 16 to 92 by axis.", "The remaining notes are on the crystal's structure and ground state.", "The gap in r²SCAN is typically 20 to 30% too narrow, by our tests."], "caution": "Some of these results are doubtful; see the notes after them.", "values": {"host_band_gap_eV": 5.27, "stable_charges": [0, -2], "further_charges_may_be_stable": true, "transition_levels": [{"charges": "0/-2", "above_valence_band_eV": 2.3, "below_conduction_band_eV": 2.97}], "formation_energy_with_fermi_level_at_valence_band_top_eV": {"0": 0.94, "-1": 3.29, "-2": 5.54}, "formation_energy_with_fermi_level_in_mid_gap_eV": 0.28, "growth_for_these_energies": {"favours_the_defect": "most", "chemical_potentials_from_elements_at_0_K_eV": {"O": -1.1}, "in_equilibrium_with": ["the phases into which the crystal would decompose, in its place", "O₂ gas at 1000 K and 1 bar"]}, "opposite_growth": {"chemical_potentials_from_elements_at_0_K_eV": {"O": -5.95}, "in_equilibrium_with": ["the phases into which the crystal would decompose, in its place", "elemental Sr", "solid SrO from the Materials Project"], "adds_to_formation_energy_eV": 4.85}, "capture_of_a_carrier": {"charge_before": 0, "captures": "electron", "zero_phonon_line_eV": 2.92, "relaxation_energy_eV": null, "mean_phonon_energy_meV": null, "huang_rhys_factor": null, "classical_barrier_to_nonradiative_capture_eV": null, "emission_peak_if_radiative_eV": null, "emission_width_at_300_K_eV": null}}, "structure": {"cell": {"a": 4.09, "c": 12.745}, "sites": [["Sr", "4e", 0, 0, 0.3526], ["Hf", "2a", 0, 0, 0], ["O", "4c", 0, 0.5, 0], ["O", "4e", 0, 0, 0.1643]], "relaxed_in": "r²SCAN", "starting_structure": "a calculated one from the Materials Project"}, "ground_state": {"method": "r²SCAN", "program": "our DFT code", "energy_above_hull_meV_per_atom": 25, "magnetic_order": "none"}, "notes_on_the_results": {"notes": ["The perfect crystal gains by a distortion that a defect or a carrier set off in another calculation, so it is probably unstable at 0 K, and these numbers are for the undistorted form.", "Aligned by the mean electrostatic potential, HSE06's valence-band top lies 0.69 eV below r²SCAN's, and its conduction-band bottom 0.33 eV above r²SCAN's, whose gap is 4.25 eV with the supercell's settings. These values leave out spin–orbit coupling, which hardly changes the ground state's gap. Unless it is said below, a deep level stays put while those edges move, so its depth changes by that edge's shift.", "The formation energies and levels are from single points in our DFT code with r²SCAN, at the same k-point, on the structures that VASP relaxed: the perfect cell's and the defect's at charges of 0, −1 and −2. The elements' energies are our DFT code's too, as the chemical potentials are. The structures, the spins, the orbitals that decide which states count and the relaxation that follows a capture are VASP's. So are r²SCAN's own gap and band edges above.", "The level (0/−2) takes more than one electron at once, but there the charge −1 lies 0.05 eV higher, so near that a negative U isn't shown.", "At a charge of −2, it has 4 Sr at 2.33 Å. At a charge of 0, it has 1 O at 1.49 Å, and one O atom has moved 0.8 Å away from it.", "These energies put the crystal 25 meV per atom above its competing phases of other formulas, which is within the functional's error, so it is taken as level with them, which narrows the chemical potentials' range or fixes them. From its element at 0 K, whatever else that would form, it costs 1.10 eV less.", "At a charge of 0 the defect can capture an electron from the conduction-band bottom, which frees 2.92 eV. The energy that the atoms then give to phonons is uncertain, since before they move the captured carrier may lie partly in a band, so it isn't given, and nor is what follows from it. Any error in HSE06's gap passes into these energies. This capture is at the level (0/−1), 2.35 eV above the valence-band top and 2.92 eV below the conduction-band bottom. That isn't among the levels above, since the state at a charge of −1 misses being stable by 0.05 eV where it comes nearest. In that state, with one unpaired electron and 91% of the atoms' spin on two O, it has 2 O at 2.11 to 2.56 Å, 1 Hf at 2.17 Å and 3 Sr at 2.46 Å, and one O atom has moved 1.1 Å away from it.", "No run was made at a positive charge, since the search stops where PBEsol shows no level of the defect's own for more holes, so such a state isn't ruled out.", "O₂ is taken as no richer than at 1000 K and 1 bar, and all else is at 0 K. With the Fermi level less than 2.50 eV below the conduction-band bottom its energy is below zero, so it would form until it had pushed the Fermi level back.", "Each charge's spin was chosen at a k-point that splits degenerate levels, and in PBEsol unless another came close there, so a higher one may be the true one. Only its likeliest places were calculated, so a lower one may have been missed. Only the nearest neighbours are listed, so longer bonds may be left out. HSE06 often makes so wide a gap too narrow, by a few tenths of an eV or, in the widest, by over 2 eV, so levels may lie further from one edge or both than is given, and one just inside the true gap may be missed. The edges' error also passes into the formation energies of charged states, and of those with a shallow or localised carrier.", "The remaining notes are on the crystal's structure and ground state.", "Another structure of this formula, one from the Materials Project in space group P4_2/ncm, lies 13 meV per atom below the crystal."]}, "run_times": {"this_property": ["Our DFT code, r²SCAN single point (7 atoms, 100 k-points): 8 s on 4 vCPUs (AMD EPYC).", "Our DFT code, HSE06 single point with band energies (7 atoms, 75 k-points, bands at 3 k-points): 24 s on 16 vCPUs (AMD EPYC).", "Our DFT code, r²SCAN single point with band energies (7 atoms, 243 k-points, bands at 4 k-points): 8 s on 4 vCPUs (AMD EPYC).", "Our DFT code, r²SCAN DFPT Γ-point phonons, permittivity and Born charges with their ground state (7 atoms, 100 k-points, further k-points of its own for the field's response): 38 s on 4 vCPUs (AMD EPYC).", "pydefect, finite-size charge corrections, 8 runs: 2 to 3 s each on 4 vCPUs (AMD EPYC), summing to 20 s.", "Our DFT code, r²SCAN single point, 4 runs (1 k-point): from 19 s (64 atoms, charged cell) to 43 s (63 atoms) on 4 vCPUs (Intel Xeon), summing to 1.9 min.", "Its runs, timed or not, include those on the perfect crystal, and any on an element, but not those behind its hull of competing phases."]}}